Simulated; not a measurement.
{"formula": "La0.5Y0.5NbO4", "space_group": "C2/c", "property": "random alloy", "of": {"alloy": "La1-xYxNbO4", "x": 0.5}, "method": {"name": "r²SCAN on a special quasirandom cell of 120 atoms, at 0 K and without the entropy of mixing; the gap is HSE06's without spin–orbit coupling, self-consistent on one k-point, plus what a dense mesh adds in the end members, and with degenerate band edges averaged", "program": "The DFT code, and icet 4.0 for the arrangement", "known_error": "In our tests on 35 oxides of early transition metals to which it gave over 4 eV, HSE06's gap was always wider than the measured one, mostly an edge of absorption, by 1.0 eV on average; in 15 alloys, mostly of tetrahedral semiconductors, its bowing was 0.2 eV off on average."}, "notes": ["A point with no name holds a band edge of an end member, and in the alloy may lie on a valley's slope.", "In our tests two codes' mixing energies differed by up to 1.3 meV per atom, which here would be 0.03 eV in the interaction parameter.", "The distances are means over each shared site's 8 nearest atoms.", "Coordinates of k are in the reciprocal axes of the conventional cell."], "values": {"band_gap_eV": 5.28, "band_gap_with_spin_orbit_eV": 5.28, "gap_type": "indirect", "valence_top_at": "Γ", "conduction_bottom_at": "zone-boundary point k = (0, 1, 0)", "least_direct_gap_eV": 5.37, "gaps_to_the_conduction_edge_at_other_points_eV": {"near k = (0.11, 0.01, 0.38)": 5.32, "near k = (0.01, 0, 0.31)": 5.41, "near k = (0.8, 0, −0.34)": 5.52}, "bowing_at_this_x_eV": 0.12, "end_members_gaps_in_this_structure_eV": {"LaNbO4": 5.37, "YNbO4": 5.24}, "mixing_energy_meV_per_atom": 10.2, "interaction_parameter_eV_per_shared_site": 0.244, "formation_energy_eV_per_atom": -3.433, "density_g_per_cm3": 5.71, "volume_Å3_per_atom": 13.13, "volume_above_vegards_law_percent": 0.0, "mean_nearest_neighbour_distances_Å": {"La–O": 2.48, "Y–O": 2.38}}, "structure": {"cell": {"a": 7.243, "b": 11.265, "c": 5.165, "beta": 131.62}, "sites": [[{"La": 0.5, "Y": 0.5}, "4e", 0, 0.1286, 0.25], ["Nb", "4e", 0, 0.6075, 0.25], ["O", "8f", 0.1555, 0.2923, 0.6617], ["O", "8f", 0.2423, 0.4668, 0.19]], "relaxed_in": "r²SCAN", "starting_structure": "one between the relaxed LaNbO4 and YNbO4, both begun in the structure of LaNbO4, which is a measured one from the Crystallography Open Database"}, "ground_state": {"method": "r²SCAN", "program": "dft", "energy_above_hull_meV_per_atom": 10}, "notes_on_the_results": {"notes": ["The structure is the supercell's average, in LaNbO4's symmetry, and the atoms lie up to 0.18 Å from its sites. A learned potential took the relaxation's first steps, and DFT finished it.", "The formation energy is relative to double hcp La, hcp Y (ferromagnetic in r²SCAN, unlike the real metal; the moments lower that metal by about 40 meV per Y atom), bcc Nb and O₂ molecules."]}, "run_times": {"this_property": ["r²SCAN single point, 6 runs (12 atoms): from 9 s (80 k-points) to 14 s (288 k-points) on 4 vCPUs, summing to 65 s.", "r²SCAN relaxation, 2 runs (12 atoms): 10 s (60 k-points, 8 steps) and 16 s (75 k-points, 6 steps) on 4 vCPUs.", "r²SCAN relaxation (120 atoms, 2×2×2 k-mesh, 6 steps): 2.5 min on 16 vCPUs (AMD EPYC).", "r²SCAN single point with band energies, 7 runs (12 atoms): from 6 s (10 k-points, bands at 6 k-points) to 17 s (60 k-points, bands at 119 k-points) on 4 vCPUs, summing to 62 s.", "r²SCAN single point with band energies, 2 runs: 7 s (12 atoms, 75 k-points, bands at 111 k-points) and 57 s (120 atoms, 1 k-point, bands at 10 k-points) on 16 vCPUs (AMD EPYC).", "The learned potential PET-MAD, first guess at the structure, which DFT may not use (12 atoms): 11 s on 4 vCPUs (Intel Xeon).", "The learned potential PET-MAD, relaxations of the shaken end members, with the choice of their supercell (120 atoms): 34 s on 4 vCPUs (Intel Xeon).", "HSE06 single point with band energies, 4 runs (12 atoms, bands at 6 k-points): from 16 s (32 k-points) to 25 s (10 k-points) on 16 vCPUs (AMD EPYC), summing to 75 s.", "icet and the learned potential PET-MAD, search for a special quasirandom structure, and its relaxation to start DFT from (120 atoms): 51 s on 4 vCPUs (Intel Xeon).", "r²SCAN+SOC single point with band energies, 2 runs (12 atoms, 10 k-points, bands at 6 k-points): 11 to 13 s each on 4 vCPUs (AMD EPYC).", "HSE06 single point with unfolded bands (120 atoms, 1 k-point, bands at 6 k-points): 57 min on 16 vCPUs (AMD EPYC).", "Together these used 17 vCPU-hours.", "Its runs, timed or not, include those on its pure end members."]}}